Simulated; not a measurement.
{"formula": "FeBO3", "space_group": "R-3c", "property": "the electronic and static permittivities, Born charges and optical vibrations at Γ", "method": {"name": "the dielectric response, starting from the crystal as relaxed in PBE0", "program": "our DFT code", "run_in": "PBE0", "as_run": ["Our DFT code calculated the response to a field and the vibrations at Γ by perturbation theory in PBE0, for the relaxed crystal, in its magnetic order. The force constants come from a coarser k-mesh than usual, on which soft polar vibrations come out too soft."], "by_quantity": ["birefringence: PBE0, of the electrons alone, at long wavelengths; in size", "refractive index: PBE0, of the electrons alone, at long wavelengths"], "in_general": "Perturbation theory gives the electronic permittivity and, except in most magnets, the Born charges. Where it can't take the ground state's functional, another stands in. Harmonic vibrations give the ions' part. Against measurements, r²SCAN's electronic permittivity was typically 5% off (HSE06's 2%), at worst 31% high or 66% low, and the top frequency 3%. Across 120 crystals, r²SCAN's static permittivity was typically 4% off below 20, and 21% above. Our DFT code gives the electrons' response and force constants. A repeat uses VASP. Our own scripts take slopes where runs give only forces or Berry phases, impose symmetry and sum rules, find the modes, and apply Gonze and Lee's formulas."}, "notes": ["Our DFT code calculated the response to a field and the vibrations at Γ by perturbation theory in PBE0, for the relaxed crystal, in its magnetic order. The force constants come from a coarser k-mesh than usual, on which soft polar vibrations come out too soft."], "structure": {"cell": {"a": 4.618, "c": 14.525}, "sites": [["Fe", "6b", 0, 0, 0], ["B", "6a", 0, 0, 0.25], ["O", "18e", 0.2975, 0, 0.25]], "relaxed_in": "PBE0", "starting_structure": "a measured one from the Crystallography Open Database"}, "values": {"electronic_permittivity": 4.38, "static_permittivity": 14.8, "refractive_index": 2.092, "birefringence": 0.062, "lowest_optical_vibration_at_Γ_in_cm⁻¹": 220, "highest_vibration_at_Γ_without_the_longitudinal_shift_in_cm⁻¹": 1248, "highest_vibration_at_Γ_with_the_longitudinal_shift_in_cm⁻¹": 1396}, "notes_on_the_results": {"notes": ["Electronic permittivity ε∞, with the ions held: 4.46 in the plane of a and b and 4.20 along c, with a mean of 4.38. Well below the gap and above the vibrations, the mean gives a refractive index of 2.092, and the birefringence is 0.062, with the lower index for a field along c.", "Born charges in e, as means over directions: Fe +4.00, B +2.46 (principal values +0.97, +3.20 and +3.20), O −2.15 (principal values −2.79, −2.54 and −1.13).", "Static permittivity, with the ions free and the cell held: 14.1 in the plane of a and b and 16.1 along c, with a mean of 14.8. Of the 10.4 that the ions add to the mean, 3.40 comes from the vibration at 334 cm⁻¹ (kinetic energy 63% O and 32% Fe), 3.27 from that at 227 cm⁻¹ (47% Fe and 46% O) and 1.18 from that at 220 cm⁻¹ (76% Fe and 22% O). The polar vibrations' mean frequency, weighted by what each adds and taken over inverse squares, is 277 cm⁻¹.", "Optical vibrations at Γ, without the longitudinal shift, run from 220 to 1248 cm⁻¹, and number 27. The lowest one's kinetic energy is 76% Fe and 22% O, and the highest one's 76% B and 24% O. With the field that a long polar wave brings, the highest frequency in any direction is 1396 cm⁻¹, and that vibration's kinetic energy is 70% B and 30% O."]}, "run_times": {"this_calculation": ["Our DFT code, PBE0 DFPT Γ-point phonons with their ground state (10 atoms, 4×4×4 k-mesh, spin-polarised): 14 min on 16 vCPUs (AMD EPYC).", "Our DFT code, PBE0 single point (10 atoms, 4×4×4 k-mesh, spin-polarised): 36 s on 16 vCPUs (Intel Xeon).", "Our DFT code, PBE0 DFPT permittivity and Born charges with their ground state (10 atoms, 4×4×4 k-mesh, spin-polarised): 2.0 min on 16 vCPUs (AMD EPYC).", "Together these used 4.4 vCPU-hours."]}}